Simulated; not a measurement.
{"material": "amorphous SiTiO₄ on GaN", "family": "amorphous insulators on GaN and silicon carbide", "design": {"channel": "GaN", "host": "Si", "guest": "Ti", "share": 0.5, "nitrogen": 0}, "what": "one cell of amorphous SiTiO₄", "formula": "Ti18O72Si18", "method": "Quenched from the melt with the learned potential PET-MAD, which also gave the vibrations, and relaxed with its cell in r²SCAN (our DFT code). The gap with vibrations is from one snapshot, so its difference from the gap at rest is noisy. A gap is at Γ. It passes over one filled level for every 20 anions, and up to as many empty ones that are spread over fewer than ten atoms. The optical permittivity is from r²SCAN in VASP.", "check_against_measurements": {"summary": "Barriers for holes were compared with 18 photoemission values from three groups, mostly of simple oxides on GaN. A change of insulator within one group's values was 0.63 eV off, against 1.03 eV for predicting no change, but among the metal oxides alone it was hardly better than predicting no change. Barriers for electrons failed the same check (1.6 eV off, no better than no change), and oxynitrides, the interface's own dipole and the other properties are unchecked.", "properties": {"barrier for holes": {"bar": "missed, with an error in a change of 0.63 eV, where 0.5 was allowed and predicting no change gives 1.03", "least_change_taken_as_resolved": "0.65 eV"}}, "failed": {"barrier for electrons": "an error in a change of 1.63 eV, against a bar of 0.50 and 1.60 for predicting no change"}}, "known_limit": "Against 12 measured cases on GaN and SiC, ten of this method's conduction edges were within about 0.8 eV, as often high as low. MgO's was about 3 eV too low, and that of an oxide of Al and Ti 1.5 eV too high. So a change in the barrier for electrons between insulators was no better than predicting none.", "caveats": ["By our own rule, a cell is partly crystallised if its cations' strongest Bragg peak is over half a perfect crystal's. Glassy ones have 0.15 to 0.4 of it, and some lie between.", "The hybrid's gaps of these glasses can miss those of real films by about 2 eV either way. Silica's is 9.9 eV against a measured 8.9 (Afanas'ev and Stesmans, 2000), and MgO's barriers on GaN are 2.3 eV for holes and 0.1 for electrons, against a measured 1.2 and 2.8 (Supardan and colleagues, 2019)."], "quench_ps": 13.8, "partly_crystallised": false, "density_g_cm3": 2.595, "optical_permittivity_zz": 2.898, "gap_ev": {"r2scan": 3.753, "hse06": 5.182, "dielectric_dependent_pbe0": 6.914, "dielectric_dependent_pbe0_with_vibrations": 6.454}, "cations": {"Si": {"anions_around": 4.0, "median_bond_angstrom": 1.622}, "Ti": {"anions_around": 4.667, "median_bond_angstrom": 1.836}}, "largest_force_left_ev_angstrom": 0.051, "structure_from_learned_potential": {"lattice_angstrom": [[11.811, 0.0, 0.0], [0.0, 11.811, 0.0], [0.0, 0.0, 11.811]], "sites_fractional": [["O", 0.9474, 0.4137, 0.5122], ["Si", 0.9776, 0.7651, 0.1267], ["O", 0.1089, 0.6678, 0.6224], ["O", 0.0647, 0.3086, 0.8807], ["Ti", 0.363, 0.722, 0.0886], ["Si", 0.2137, 0.2262, 0.6729], ["O", 0.6956, 0.3754, 0.0905], ["O", 0.8582, 0.9461, 0.3788], ["Si", 0.0261, 0.1142, 0.0742], ["O", 0.519, 0.7457, 0.0539], ["O", 0.5335, 0.6574, 0.4115], ["O", 0.6394, 0.7965, 0.2594], ["Ti", 0.5922, 0.3921, 0.633], ["O", 0.8558, 0.83, 0.1395], ["O", 0.6657, 0.846, 0.5367], ["O", 0.0436, 0.815, 0.2382], ["Si", 0.6419, 0.6769, 0.3276], ["Si", 0.7545, 0.7377, 0.5344], ["O", 0.5236, 0.9781, 0.3695], ["O", 0.8343, 0.2136, 0.5685], ["O", 0.8397, 0.3252, 0.8675], ["O", 0.2508, 0.3379, 0.7488], ["O", 0.8299, 0.2995, 0.3619], ["O", 0.4813, 0.885, 0.8366], ["O", 0.4739, 0.4615, 0.0557], ["Si", 0.3294, 0.1651, 0.4422], ["Ti", 0.0302, 0.6121, 0.7429], ["O", 0.7301, 0.0833, 0.7102], ["O", 0.1559, 0.4751, 0.5166], ["O", 0.53, 0.0374, 0.6262], ["O", 0.4809, 0.4884, 0.5831], ["O", 0.1877, 0.8702, 0.8424], ["O", 0.5404, 0.9752, 0.0361], ["Ti", 0.1732, 0.7524, 0.9388], ["Ti", 0.5965, 0.0978, 0.3024], ["Ti", 0.5919, 0.4598, 0.1582], ["O", 0.2354, 0.8242, 0.3447], ["O", 0.0536, 0.8848, 0.4534], ["O", 0.6768, 0.3607, 0.5094], ["O", 0.8778, 0.7953, 0.5495], ["Ti", 0.2094, 0.0204, 0.8767], ["O", 0.9367, 0.1545, 0.7609], ["Si", 0.4836, 0.9987, 0.9145], ["O", 0.6506, 0.5817, 0.2287], ["O", 0.4595, 0.2, 0.4088], ["O", 0.5678, 0.2484, 0.6862], ["O", 0.5236, 0.3943, 0.2802], ["O", 0.3152, 0.5835, 0.1363], ["Ti", 0.8049, 0.4178, 0.9877], ["Si", 0.9392, 0.3784, 0.3786], ["O", 0.6132, 0.6813, 0.8411], ["Ti", 0.5431, 0.9289, 0.5208], ["Ti", 0.1654, 0.4179, 0.8501], ["Si", 0.3387, 0.4597, 0.0798], ["O", 0.0327, 0.7829, 0.0024], ["O", 0.3017, 0.1932, 0.5725], ["Ti", 0.447, 0.6329, 0.5421], ["Ti", 0.1579, 0.31, 0.2368], ["O", 0.5092, 0.1755, 0.1989], ["Si", 0.7537, 0.2569, 0.4667], ["O", 0.4442, 0.6999, 0.6838], ["O", 0.8898, 0.6432, 0.7696], ["Ti", 0.8399, 0.9573, 0.2265], ["Ti", 0.4268, 0.2806, 0.2714], ["O", 0.9349, 0.169, 0.9879], ["O", 0.234, 0.7997, 0.0727], ["O", 0.4142, 0.8464, 0.2105], ["Ti", 0.5556, 0.8603, 0.1438], ["Si", 0.9253, 0.9119, 0.4951], ["O", 0.0495, 0.4573, 0.7109], ["O", 0.3155, 0.3541, 0.1696], ["Si", 0.1031, 0.7967, 0.3594], ["O", 0.2715, 0.2492, 0.346], ["O", 0.1131, 0.0439, 0.9935], ["O", 0.6721, 0.4625, 0.7396], ["Ti", 0.7296, 0.6002, 0.7831], ["Si", 0.5961, 0.1184, 0.7174], ["O", 0.3429, 0.6959, 0.9272], ["Si", 0.9877, 0.5006, 0.1739], ["Si", 0.9437, 0.2381, 0.87], ["Si", 0.063, 0.3997, 0.5839], ["O", 0.301, 0.6337, 0.4985], ["O", 0.9268, 0.4853, 0.2962], ["O", 0.1275, 0.5999, 0.8658], ["O", 0.0515, 0.3063, 0.3471], ["Si", 0.1674, 0.6129, 0.5102], ["O", 0.1943, 0.1183, 0.7551], ["O", 0.0986, 0.6661, 0.403], ["Ti", 0.4714, 0.7334, 0.8301], ["O", 0.7524, 0.6793, 0.4097], ["O", 0.4189, 0.8421, 0.4966], ["O", 0.5514, 0.0947, 0.8442], ["O", 0.9511, 0.0457, 0.1667], ["Si", 0.8541, 0.1132, 0.6586], ["O", 0.9149, 0.0092, 0.5918], ["O", 0.3509, 0.0377, 0.9281], ["O", 0.6951, 0.0161, 0.2118], ["O", 0.9744, 0.6308, 0.143], ["O", 0.6836, 0.1513, 0.4145], ["O", 0.7705, 0.5492, 0.9331], ["O", 0.7166, 0.6538, 0.6317], ["Ti", 0.363, 0.8991, 0.3609], ["O", 0.1004, 0.27, 0.6051], ["O", 0.1157, 0.4506, 0.186], ["O", 0.1048, 0.2063, 0.1406], ["O", 0.9305, 0.4267, 0.0748], ["O", 0.2616, 0.4337, 0.9686], ["O", 0.3044, 0.0361, 0.406]]}, "structure_after_r2scan": {"lattice_angstrom": [[12.345, 0.298, -0.094], [0.298, 11.749, -0.277], [-0.094, -0.277, 11.129]], "sites_fractional": [["O", 0.9306, 0.375, 0.5149], ["Si", 0.9981, 0.7653, 0.1338], ["O", 0.0918, 0.6504, 0.6202], ["O", 0.0655, 0.3186, 0.8893], ["Ti", 0.3587, 0.7172, 0.0829], ["Si", 0.2085, 0.2115, 0.6728], ["O", 0.6981, 0.3723, 0.094], ["O", 0.8743, 0.9728, 0.3778], ["Si", 0.0552, 0.1216, 0.074], ["O", 0.4967, 0.761, 0.0338], ["O", 0.4929, 0.6643, 0.4148], ["O", 0.6163, 0.7641, 0.2523], ["Ti", 0.615, 0.3975, 0.636], ["O", 0.891, 0.8527, 0.1387], ["O", 0.6644, 0.8924, 0.4992], ["O", 0.0805, 0.8146, 0.2387], ["Si", 0.607, 0.6582, 0.342], ["Si", 0.7309, 0.7735, 0.5372], ["O", 0.5492, 0.9846, 0.2837], ["O", 0.8109, 0.1786, 0.5548], ["O", 0.8447, 0.3327, 0.8752], ["O", 0.2443, 0.3295, 0.7431], ["O", 0.8163, 0.2727, 0.3449], ["O", 0.5146, 0.8816, 0.8416], ["O", 0.472, 0.4398, 0.0718], ["Si", 0.3149, 0.1532, 0.4351], ["Ti", 0.0203, 0.5995, 0.7454], ["O", 0.7477, 0.0955, 0.752], ["O", 0.1246, 0.4527, 0.495], ["O", 0.574, 0.0894, 0.6126], ["O", 0.4939, 0.4849, 0.6046], ["O", 0.1964, 0.8602, 0.8267], ["O", 0.5492, 0.993, 0.0589], ["Ti", 0.1829, 0.7441, 0.9252], ["Ti", 0.6149, 0.0967, 0.2087], ["Ti", 0.5808, 0.4138, 0.1806], ["O", 0.2425, 0.8118, 0.4053], ["O", 0.0466, 0.8684, 0.4701], ["O", 0.6587, 0.3305, 0.4944], ["O", 0.8579, 0.7955, 0.5182], ["Ti", 0.2263, 0.0071, 0.8756], ["O", 0.945, 0.1731, 0.7497], ["Si", 0.4976, 0.0002, 0.9196], ["O", 0.6238, 0.546, 0.2533], ["O", 0.4421, 0.1683, 0.4054], ["O", 0.6074, 0.2796, 0.7369], ["O", 0.4865, 0.4067, 0.33], ["O", 0.3192, 0.5841, 0.1435], ["Ti", 0.7972, 0.433, 0.9952], ["Si", 0.9197, 0.3512, 0.3698], ["O", 0.5847, 0.6411, 0.8315], ["Ti", 0.5709, 0.0095, 0.4698], ["Ti", 0.1666, 0.4164, 0.8547], ["Si", 0.3411, 0.4537, 0.0912], ["O", 0.0477, 0.7582, 0.0001], ["O", 0.2974, 0.1596, 0.5775], ["Ti", 0.4264, 0.6137, 0.5504], ["Ti", 0.1547, 0.3185, 0.2488], ["O", 0.5378, 0.2358, 0.1904], ["Si", 0.7376, 0.2254, 0.4458], ["O", 0.4243, 0.7128, 0.6768], ["O", 0.887, 0.6452, 0.7718], ["Ti", 0.877, 0.99, 0.2172], ["Ti", 0.4186, 0.2883, 0.2929], ["O", 0.9579, 0.1696, 0.9884], ["O", 0.238, 0.8043, 0.0659], ["O", 0.3987, 0.8333, 0.2194], ["Ti", 0.5348, 0.8567, 0.1616], ["Si", 0.9217, 0.9085, 0.4959], ["O", 0.039, 0.4445, 0.7077], ["O", 0.3105, 0.3575, 0.185], ["Si", 0.1162, 0.7879, 0.3749], ["O", 0.2647, 0.2649, 0.3672], ["O", 0.1341, 0.0327, 0.9969], ["O", 0.7191, 0.4913, 0.6872], ["Ti", 0.7314, 0.6204, 0.778], ["Si", 0.6207, 0.1415, 0.7403], ["O", 0.3375, 0.6809, 0.9148], ["Si", 0.9777, 0.5084, 0.1913], ["Si", 0.9526, 0.2502, 0.8742], ["Si", 0.0496, 0.377, 0.5759], ["O", 0.285, 0.5862, 0.518], ["O", 0.9081, 0.4714, 0.3054], ["O", 0.1324, 0.5853, 0.8613], ["O", 0.0323, 0.2852, 0.3277], ["Si", 0.1555, 0.5863, 0.5067], ["O", 0.1911, 0.1116, 0.7643], ["O", 0.1079, 0.6522, 0.3915], ["Ti", 0.4716, 0.7337, 0.8357], ["O", 0.7027, 0.6696, 0.4416], ["O", 0.4438, 0.9321, 0.4797], ["O", 0.555, 0.101, 0.8542], ["O", 0.9968, 0.0623, 0.1816], ["Si", 0.8535, 0.1093, 0.6695], ["O", 0.911, 0.9916, 0.6159], ["O", 0.3658, 0.0252, 0.9276], ["O", 0.7509, 0.0618, 0.163], ["O", 0.9648, 0.6431, 0.1767], ["O", 0.6643, 0.127, 0.3811], ["O", 0.7582, 0.5637, 0.9347], ["O", 0.706, 0.7389, 0.6707], ["Ti", 0.3457, 0.9027, 0.3661], ["O", 0.1019, 0.2503, 0.5934], ["O", 0.1031, 0.4594, 0.2059], ["O", 0.135, 0.2189, 0.1257], ["O", 0.9257, 0.4467, 0.0734], ["O", 0.268, 0.4274, 0.9724], ["O", 0.2726, 0.0405, 0.3626]]}, "run_times": ["r²SCAN and HSE06 on the channel's crystal in our DFT code (4 atoms): 11 s on 16 vCPUs (Intel Xeon).", "melt, quench and vibrations of the glass with PET-MAD, 6 runs (108 atoms): 1,523 to 1,794 s each on 4 vCPUs (AMD EPYC).", "r²SCAN relaxation of the glass in our DFT code, 6 runs (108 atoms): 120 to 545 s each on 16 vCPUs (AMD EPYC, Intel Xeon).", "levels of the glass in our DFT code, once with HSE06 and twice with dielectric-dependent PBE0, 6 runs (108 atoms): 301 to 599 s each on 16 vCPUs (AMD EPYC, Intel Xeon).", "melt and quench of the insulator on the channel with PET-MAD, 10 runs (291 atoms): 601 to 1,738 s each on 16 vCPUs (AMD EPYC, Intel Xeon).", "r²SCAN relaxation of the stack in our DFT code, 10 runs (381 atoms): 398 to 721 s each on 16 vCPUs (AMD EPYC, Intel Xeon)."]}